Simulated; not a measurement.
{"formula": "CdBeSe2", "space_group": "Pna2_1", "property": "point defect", "of": {"defect": "Se on Cd's site"}, "method": {"name": "HSE06 supercell at one k-point, with the atoms held where r²SCAN left them after a search in PBEsol, and corrected for its size", "program": "VASP 6.6.1, with our DFT code for the band gap and the permittivities, and pydefect 0.10.1 for the correction"}, "notes": ["Charges from +4 to −2 were calculated, in a supercell of 64 atoms whose images lie 12.4 Å apart. There, at one mean-value k-point, away from Γ, VASP relaxed 26 defect structures with PBEsol, and then, with r²SCAN, the best at each charge that the defect held. A relaxation stops, often at its first step in the second functional, once it is predicted to gain under 4 meV more in the first or 8 meV in the second, and that gain is counted. One that runs out of steps may have up to 50 meV left. The size correction (after Kumagai and Oba) uses a static permittivity of 9.0 to 9.7 by axis.", "Only the nearest neighbours are listed, so longer bonds may be left out.", "The remaining notes are on the crystal's structure and ground state.", "The gap in r²SCAN is typically 20 to 30% too narrow, by our tests."], "caution": "Some of these results are doubtful; see the notes after them.", "structure": {"cell": {"a": 6.785, "b": 8.032, "c": 6.525}, "sites": [["Cd", "4a", 0.0887, 0.1227, 0], ["Be", "4a", 0.0719, 0.6258, 0.0014], ["Se", "4a", 0.0534, 0.5982, 0.6575], ["Se", "4a", 0.109, 0.1518, 0.5961]], "relaxed_in": "r²SCAN", "starting_structure": "a calculated one from the Alexandria database"}, "values": {"host_band_gap_eV": 2.81, "stable_charges": [2, 1, 0, -2], "further_charges_may_be_stable": true, "transition_levels": [{"charges": "+2/+1", "above_valence_band_eV": 0.08, "below_conduction_band_eV": 2.73}, {"charges": "+1/0", "above_valence_band_eV": 0.56, "below_conduction_band_eV": 2.25}, {"charges": "0/-2", "above_valence_band_eV": 1.81, "below_conduction_band_eV": 1.0}]}, "ground_state": {"method": "r²SCAN", "program": "our DFT code", "energy_above_hull_meV_per_atom": 26, "magnetic_order": "none"}, "notes_on_the_results": {"notes": ["VASP then ran HSE06 on five of the defect's structures and on the perfect cell, with the atoms held. Those are the states that were stable in r²SCAN or might become so, and the hybrid hasn't tested any other charge. The valence-band top is the perfect cell's highest level, moved by r²SCAN's step from its k-point to the true top, and the gap of 2.8 eV is HSE06's by our DFT code.", "As the Fermi level rises through the gap, the defect's charge goes from +2 to +1, then 0, then −2. (+2/+1) lies 0.08 eV above the valence-band top and 2.73 eV below the conduction-band bottom. (+1/0) lies 0.56 eV above the valence-band top and 2.25 eV below the conduction-band bottom. (0/−2) lies 1.81 eV above the valence-band top and 1.00 eV below the conduction-band bottom. It takes more than one electron at once, but there the charge −1 lies 0.02 eV higher, so near that a negative U isn't shown.", "Counting from the valence-band top, the study from r²SCAN's energies, in the same gap, has (+2/+1) at 0.15 eV; (+1/0) at 0.60 eV; (0/−1) at 1.80 eV; (−1/−2) at 1.84 eV.", "At a charge of +2, it has 4 Se at 2.51 to 2.77 Å, where Cd had 4 Se at 2.65 Å. At a charge of +1, with one unpaired electron and 81% of the atoms' spin on two Se, it has 3 Se at 2.46 to 2.76 Å, where Cd had 4 Se at 2.65 Å (of which 1 Se is now 3.13 Å away), and lies 0.4 Å off the site. At a charge of 0, it has 3 Se at 2.52 to 2.62 Å, where Cd had 4 Se at 2.65 Å (of which 1 Se is now 3.52 Å away), and lies 0.9 Å off the site. At a charge of −2, it has 1 Be at 2.14 Å and 2 Se at 2.52 to 2.61 Å, where Cd had 4 Se at 2.65 Å (of which 2 Se are now 3.43 to 3.52 Å away), and lies 1.2 Å off the site, and one Be atom has moved 0.8 Å towards the defect's site.", "That near the valence-band top, and at so high a charge, (+2/+1) may not lie in the gap at all, given the error of the correction for the cell's size.", "HSE06 often makes so wide a gap too narrow, by a few tenths of an eV or, in the widest, by over 2 eV, so levels may lie further from one edge or both than is given, and one just inside the true gap may be missed."], "on_the_method": {"known_error": "This sort of defect wasn't checked systematically, but donors' levels deeper than 0.1 eV were 0.3 eV from measured ones on average, and anion vacancies' 0.5 eV."}}, "run_times": {"this_property": ["Our DFT code, r²SCAN single point (16 atoms, 36 k-points): 16 s on 4 vCPUs (AMD EPYC).", "Our DFT code, HSE06 single point (16 atoms, 36 k-points): 1.8 min on 16 vCPUs (AMD EPYC).", "Our DFT code, r²SCAN single point with band energies (16 atoms, 54 k-points, bands at 4 k-points): 22 s on 4 vCPUs (AMD EPYC).", "Our DFT code, r²SCAN DFPT Γ-point phonons, permittivity and Born charges with their ground state (16 atoms, 48 k-points, further k-points of its own for the field's response): 2.9 min on 16 vCPUs (AMD EPYC).", "pydefect, finite-size charge corrections, 29 runs: 1 to 3 s each on 4 vCPUs (AMD EPYC), summing to 58 s.", "Its runs, timed or not, include those on the perfect crystal, and the semilocal search for the defect's structures."]}}